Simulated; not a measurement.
{"formula": "Ca2SiS4", "space_group": "P2_1/m", "property": "orbital make-up of the electronic states", "method": {"name": "r²SCAN, with Löwdin's projections of the states", "program": "our DFT code", "known_error": "In our tests on 61 crystals, our DFT code and VASP agreed within 0.05 eV on a centre and 1 point on a share nine times in ten, but another choice of orbitals often changes a share by 10 to 60% of itself, and typically moves a centre by 0.1 eV, or by 0.3 for an early metal's d and 0.7 for a metal's p."}, "notes": ["Our DFT code projects the states on free atoms' orbitals, made orthogonal by Löwdin's method, and our own script averages over energy, so counts and shares are approximate.", "A shell's centre is the mean energy of the middle 80% of its filled states, over all its element's atoms, and its marks are the means around their 10% and 90% points. Its count includes its share of the bonds, so a formally empty shell has one too.", "Energies are from the valence-band top, and states are counted down to −17 eV. A shell may have gaps between its marks, so its centre is a mean and needn't be a level. Weight in a distant band can pull a mark far out, and the centre too.", "The shares of the highest filled and the lowest empty state are means over any states that are degenerate with them. Those within 0.3 eV can differ, since a flatter band nearby can outweigh that state.", "The rest of the states lies in shells that aren't named, such as most elements' outer s, or in no orbital, as between the atoms. Most metals' empty p shells aren't projected on, so their neighbours' counts and shares take in part of that weight.", "The empty d shell of Ca is projected on for the shares, and not for the counts.", "The d shell of Ca is wide enough to take in part of the neighbours' states, so its weight in the filled states can be too high.", "The remaining notes are on the crystal's structure and ground state.", "The gap in r²SCAN is typically 20 to 30% too narrow, by our tests."], "caution": "The crystal's structure or ground state is in some doubt; see the notes after the results.", "structure": {"cell": {"a": 6.439, "b": 6.598, "c": 7.707, "beta": 107.58}, "sites": [["Ca", "2e", 0.2193, 0.25, 0.0523], ["Ca", "2e", 0.2545, 0.25, 0.5642], ["Si", "2e", 0.7631, 0.25, 0.1949], ["S", "2e", 0.5711, 0.25, 0.3737], ["S", "2e", 0.5851, 0.25, 0.917], ["S", "4f", 0.0145, 0.5029, 0.7451]], "relaxed_in": "r²SCAN", "starting_structure": "a calculated one from the Alexandria database"}, "values": {"filled_shells": {"Si 3p": {"electrons_per_atom": 2.3, "centre_eV": null, "lower_mark_eV": null, "upper_mark_eV": -3.2}, "S 3p": {"electrons_per_atom": 5.0, "centre_eV": -2.16, "lower_mark_eV": -4.7, "upper_mark_eV": -0.7}}, "shares_within_0.3_eV_of_the_valence_band_top_percent": {"S 3p": 96, "Ca 3d": 1, "the rest": 2}, "shares_within_0.3_eV_of_the_conduction_band_bottom_percent": {"Ca 3d": 73, "S 3p": 7, "Si 3p": 6, "the rest": 13}, "shares_of_the_highest_filled_state_percent": {"S 3p": 98, "the rest": 1}, "shares_of_the_lowest_empty_state_percent": {"Ca 3d": 76, "S 3p": 6, "Si 3p": 6, "the rest": 12}}, "ground_state": {"method": "r²SCAN", "program": "our DFT code", "energy_above_hull_meV_per_atom": 49, "magnetic_order": "none"}, "notes_on_the_results": {"notes": ["Part of Si 3p lies far down, among the s bands, which pull its lower mark down to −12.3 eV, and can pull its centre too, which comes out at −6.98 eV, so neither is given as a value.", "The remaining notes are on the crystal's structure and ground state.", "The crystal lies 49 meV per atom above another structure of this formula, one from the Materials Project in space group Pnma."]}, "run_times": {"this_property": ["Our DFT code, r²SCAN single point with density of states, 2 runs (14 atoms, 4×4×4 k-mesh, 648-point k-mesh for the density of states): 32 to 41 s each on 16 vCPUs (Intel Xeon).", "Of these, the runs added for the analysis of the shells (methods run: r²SCAN) used 8.5 vCPU-minutes.", "Of these, the runs added for the analysis of the band edges (methods run: r²SCAN) used 11 vCPU-minutes.", "A calculation may also rest on runs that weren't added for it."]}}